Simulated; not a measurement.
{"formula": "La3Ga4Al2", "space_group": "C2/m", "property": "surface energy and work function", "of": {"face": "(1 0 0)", "terminations": ["La, with Ga at 0.67 Å beneath it as cut", "Ga, with Al at 0.61 Å beneath it as cut"]}, "method": {"name": "r²SCAN on a slab", "program": "dft", "known_error": "In our r²SCAN tests, work functions were 0.2 eV too low on average and up to 0.7 (37 faces of 16 crystals), and five elements' mean surface energies within 21% of measurement; compounds' are untested."}, "notes": ["The surface stress is rough: in our test on one face of a metal, it went from 0.8 to 1.9 N/m with the mesh and the thickness.", "The cut breaks 21.1 La–Ga (3.34 to 3.40 Å), 10.5 La–Al (3.35 to 3.37 Å) and 2.6 Ga–Ga (2.50 Å) bonds per nm², for the two new faces together.", "The slab's two sides differ, so its energy and stress are their means, and any pair of numbers is in the order of the terminations.", "The slab is bare and stoichiometric. A learned potential (PET-OMat) chose its cut and starting positions, from which r²SCAN relaxed it, with its middle held. A reconstruction may have been missed, and no other thickness was tried."], "values": {"mean_surface_energy_J_per_m2": 1.23, "work_function_eV": [2.54, 3.94], "mean_tensile_surface_stress_averaged_over_directions_N_per_m": 0.0, "outer_atoms_move_out_from_slab_middle_A": [{"La": -0.28}, {"Ga": -0.51}]}, "structure": {"cell": {"a": 11.728, "b": 4.335, "c": 8.761, "beta": 98.96}, "sites": [["La", "2a", 0, 0, 0], ["La", "4i", 0.3347, 0, 0.332], ["Ga", "4i", 0.0581, 0, 0.3922], ["Ga", "4i", 0.2809, 0, 0.9481], ["Al", "4i", 0.389, 0, 0.7222]], "relaxed_in": "r²SCAN", "starting_structure": "a calculated one from the Alexandria database", "slab": {"atoms": 27, "thickness_A": 17.4, "surface_cell": {"a": 4.33, "b": 8.76, "gamma": 90.0}}}, "ground_state": {"method": "r²SCAN", "program": "dft", "energy_above_hull_meV_per_atom": 2, "magnetic_order": "none"}, "notes_on_the_results": {"notes": ["Another cut of this face gives 1.22 J/m²."]}, "run_times": {"this_property": ["The learned potential PET-OMat, first guess at the structure, which DFT may not use (9 atoms): 7 s on 4 vCPUs (Intel Xeon).", "The learned potential PET-OMat, screening and relaxations of candidate slabs, 3 runs (at most 112 atoms): from 47 s (1 face) to 5.3 min (15 faces) on 16 vCPUs (AMD EPYC), summing to 6.9 min.", "r²SCAN relaxation in a fixed cell, 4 runs (cell with vacuum): from 18 s (18 atoms, 81 k-points, 5 steps) to 2.6 min (54 atoms, 27 k-points, 6 steps) on 16 vCPUs, summing to 5.8 min.", "r²SCAN single point, 8 runs: from 24 s (9 atoms, 1,352 k-points) to 2.6 min (54 atoms, 52 k-points, cell with vacuum) on 16 vCPUs, summing to 8.4 min.", "Together these used 5.6 vCPU-hours.", "These runs were for 4 cuts of its faces together."]}}